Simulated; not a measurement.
{"formula": "(H3O)C2O2Cl3·5H2O", "space_group": "P-1", "property": "relaxed structure and formation energy", "method": {"name": "r²SCAN+rVV10", "program": "dft", "known_error": "On molecular and organic crystals with hydrogen in our tests, none with a Hubbard U, it put 14 formation energies 0.1 eV per atom below their measured enthalpies, and made volumes 5% too small, on average. Its competing phases and elements may have used any of our builds. Put on one zero, their energies agreed within 0.13 meV per atom in nine of ten, but about one magnetic run in fifty ended in another state."}, "notes": ["The hull is built from a list of measured and predicted phases of these elements, in the same method. Most of those were relaxed by a learned potential and then loosely by DFT, which in a few left the potential's cell as it was.", "The formation energy leaves out zero-point energy, which matters with so much hydrogen.", "The cohesive energy is relative to free atoms, and not to free molecules.", "A label such as C1 counts that element's sites, in the structure's order.", "The formation energy is relative to graphite, H₂ molecules, O₂ molecules and Cl₂ molecules.", "Our list of phases has no other structure of this formula, so none was compared.", "In a crystal of molecules, the gap in r²SCAN+rVV10 was typically 35 to 45% narrower than by G₀W₀ in our tests."], "structure": {"cell": {"a": 8.529, "b": 8.616, "c": 8.68, "alpha": 87.79, "beta": 60.49, "gamma": 73.32}, "sites": [["C", "2i", 0.0232, 0.033, 0.2303], ["C", "2i", 0.0538, 0.8447, 0.2056], ["H", "2i", 0.0327, 0.5574, 0.7455], ["H", "2i", 0.1591, 0.6716, 0.6829], ["H", "2i", 0.2151, 0.2576, 0.1424], ["H", "2i", 0.2846, 0.3869, 0.0124], ["H", "2i", 0.2696, 0.4749, 0.4589], ["H", "2i", 0.299, 0.4116, 0.2702], ["H", "2i", 0.3137, 0.4436, 0.7448], ["H", "2i", 0.3491, 0.8871, 0.6578], ["H", "2i", 0.365, 0.9686, 0.2076], ["H", "2i", 0.457, 0.2452, 0.3631], ["H", "2i", 0.4921, 0.4547, 0.7471], ["H", "2i", 0.4967, 0.1813, 0.7599], ["H", "2i", 0.503, 0.9589, 0.6843], ["O", "2i", 0.1421, 0.8747, 0.7115], ["O", "2i", 0.1653, 0.0719, 0.1958], ["O", "2i", 0.1651, 0.5561, 0.6713], ["O", "2i", 0.2163, 0.3713, 0.1395], ["O", "2i", 0.364, 0.4173, 0.3371], ["O", "2i", 0.405, 0.3892, 0.7833], ["O", "2i", 0.4862, 0.8689, 0.6145], ["O", "2i", 0.4783, 0.9341, 0.2193], ["Cl", "2i", 0.0033, 0.7786, 0.4185], ["Cl", "2i", 0.1019, 0.1948, 0.8557], ["Cl", "2i", 0.2907, 0.7384, 0.0432]], "relaxed_in": "r²SCAN+rVV10", "before_relaxation": {"source": "a calculated one from the Materials Project", "space_group": "P-1", "cell": {"a": 8.688, "b": 8.788, "c": 9.185, "alpha": 88.65, "beta": 62.31, "gamma": 73.52}, "sites": [["C", "2i", 0.0266, 0.0408, 0.232], ["C", "2i", 0.0553, 0.8554, 0.2075], ["H", "2i", 0.0434, 0.5481, 0.7281], ["H", "2i", 0.1632, 0.6624, 0.6815], ["H", "2i", 0.2059, 0.2599, 0.162], ["H", "2i", 0.2736, 0.3849, 0.0375], ["H", "2i", 0.2826, 0.47, 0.4581], ["H", "2i", 0.3043, 0.4104, 0.2806], ["H", "2i", 0.3112, 0.4343, 0.7539], ["H", "2i", 0.3325, 0.8852, 0.6731], ["H", "2i", 0.358, 0.9724, 0.2264], ["H", "2i", 0.4708, 0.245, 0.3571], ["H", "2i", 0.4863, 0.4475, 0.7547], ["H", "2i", 0.4926, 0.1814, 0.7589], ["H", "2i", 0.4945, 0.9603, 0.6862], ["O", "2i", 0.1323, 0.8658, 0.7218], ["O", "2i", 0.1652, 0.078, 0.2092], ["O", "2i", 0.1723, 0.5475, 0.6646], ["O", "2i", 0.2116, 0.3717, 0.1566], ["O", "2i", 0.3723, 0.4171, 0.342], ["O", "2i", 0.398, 0.3855, 0.7966], ["O", "2i", 0.4673, 0.8688, 0.628], ["O", "2i", 0.4702, 0.9367, 0.2383], ["Cl", "2i", 0.0115, 0.7913, 0.4055], ["Cl", "2i", 0.0985, 0.1847, 0.8511], ["Cl", "2i", 0.2822, 0.7501, 0.0571]]}}, "values": {"formation_energy_eV_per_atom": -0.953, "energy_above_hull_meV_per_atom": 97, "cohesive_energy_eV_per_atom": 3.74, "band_gap_eV": 4.92, "gap_is_direct": true, "least_direct_gap_eV": 4.92, "density_g_per_cm3": 1.71, "volume_Å3_per_atom": 10.15, "magnetic_order": "none", "dimensions_of_bonding": 0, "is_polar": false, "nearest_neighbours_Å": {"H–O": 0.98, "C–O": 1.24, "C–C": 1.57, "C–Cl": 1.77}, "neighbours": {"C1": "2 O at 1.24 and 1.25 Å (128° apart) and 1 C at 1.57 Å", "C2": "1 C at 1.57 Å and 3 Cl (2 at 1.77 and 1 at 1.79 Å)", "H1, H3 and H11": "1 O at 0.98 Å, facing 1 O at 1.76 Å (O–H···O 160 to 172°)", "H2, H4, H5, H6, H7, H8, H9, H10 and H12": "1 O at 0.98 to 1.02 Å, facing 1 O at 1.53 to 1.73 Å (O–H···O 163 to 178°)", "H13": "2 O at 1.08 and 1.36 Å (176° apart)", "O1 and O2": "1 C at 1.24 to 1.25 Å", "O3, O4, O5 and O6": "2 H at 0.98 to 0.99 Å (104 to 110° apart)", "O7": "3 H (1 at 1.00, 1 at 1.02 and 1 at 1.08 Å)", "O8": "3 H (2 at 0.98 and 1 at 1.36 Å)", "Cl1, Cl2 and Cl3": "1 C at 1.77 to 1.79 Å"}, "lowest_mixture_of_other_formulas": [{"formula": "(H3O)Cl·2H2O", "space_group": "Cc", "share_of_atoms": 0.423, "formation_energy_eV_per_atom": -1.036, "structure_is_from": "the Materials Project"}, {"formula": "(H3O)Cl", "space_group": "R3m", "share_of_atoms": 0.385, "formation_energy_eV_per_atom": -0.969, "structure_is_from": "the Materials Project"}, {"formula": "CO2", "space_group": "Pa-3", "share_of_atoms": 0.173, "formation_energy_eV_per_atom": -1.384, "structure_is_from": "the Materials Project"}, {"formula": "C", "share_of_atoms": 0.019}], "energy_above_that_mixture_meV_per_atom": 97}, "notes_on_the_results": {"notes": ["DFT reaches this structure both by itself and after a learned potential has taken the relaxation's first steps. No distortion of lower symmetry was looked for, except any that an order of spins or orbitals brings, so the crystal may be unstable against one.", "The strongest bonds, judged by their lengths, form separate C₂O₂Cl₃, H₅O₂ and H₂O groups, and the shortest contact between those is H–O at 1.53 Å. Between atoms other than H it is O–O at 2.56 Å.", "The relaxed crystal is itself among the listed phases, one from the Materials Project, and the Materials Project or the COD lists a sample in its space group.", "No moments survive from a start with parallel spins.", "The band gap is direct, at the zone-boundary point k = (0.5, 0, 0.5). Here k is in the reciprocal axes of the conventional cell."]}, "run_times": {"relaxation_and_ground_state": ["The learned potential PET-MAD, first guess at the structure, which DFT may not use (52 atoms): 23 s on 4 vCPUs (AMD EPYC).", "r²SCAN+rVV10 single point, 2 runs (52 atoms, spin-polarised): 13 s (18 k-points) and 21 s (3×3×3 k-mesh) on 16 vCPUs (Intel Xeon).", "r²SCAN+rVV10 relaxation, 4 runs (52 atoms): from 6 s (18 k-points, 2 steps) to 40 s (3×3×3 k-mesh, 11 steps) on 16 vCPUs, summing to 81 s.", "r²SCAN+rVV10 single point with band energies, 2 runs (52 atoms, 3×3×3 k-mesh): 5 s (bands at 7 k-points) and 18 s (bands at 92 k-points) on 16 vCPUs (AMD EPYC).", "Together these used 38 vCPU-minutes."]}}